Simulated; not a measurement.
{"formula": "RbMoO2(AsO4)", "space_group": "Fddd", "property": "orbital make-up of the electronic states", "method": {"name": "r²SCAN, with Löwdin's projections of the states", "program": "our DFT code", "known_error": "In our tests on 61 crystals, our DFT code and VASP agreed within 0.05 eV on a centre and 1 point on a share nine times in ten, but another choice of orbitals often changes a share by 10 to 60% of itself, and typically moves a centre by 0.1 eV, or by 0.3 for an early metal's d and 0.7 for a metal's p."}, "notes": ["Our DFT code projects the states on free atoms' orbitals, made orthogonal by Löwdin's method, and our own script averages over energy, so counts and shares are approximate.", "A shell's centre is the mean energy of the middle 80% of its filled states, over all its element's atoms, and its marks are the means around their 10% and 90% points. Its count includes its share of the bonds, so a formally empty shell has one too.", "What a shell has below the lowest energy that is counted, as in the 2s bands of N, O and F, is left out, so its count can be short.", "Energies are from the valence-band top, and states are counted down to −12 eV, or −17 for Rb 4p and As 4s. A shell may have gaps between its marks, so its centre is a mean and needn't be a level. Weight in a distant band can pull a mark far out, and the centre too.", "The shares of the highest filled and the lowest empty state are means over any states that are degenerate with them. Those within 0.3 eV can differ, since a flatter band nearby can outweigh that state.", "The rest of the states lies in shells that aren't named, such as most elements' outer s, or in no orbital, as between the atoms. Most metals' empty p shells aren't projected on, so their neighbours' counts and shares take in part of that weight.", "These states are calculated without spin–orbit coupling, which would split Rb 4p.", "The remaining notes are on the crystal's structure and ground state.", "In a wide-gap oxide of Ti, V, Nb, Ta, Mo or W, the gap in r²SCAN is typically 0 to 15% below the measured edge of absorption, by our tests."], "structure": {"origin_choice": 2, "cell": {"a": 11.111, "b": 12.814, "c": 16.32}, "sites": [["Rb", "16e", 0.3247, 0.125, 0.125], ["Mo", "16f", 0.125, 0.4032, 0.125], ["As", "16g", 0.125, 0.125, 0.4959], ["O", "32h", 0.029, 0.0623, 0.43], ["O", "32h", 0.0525, 0.0345, 0.7005], ["O", "32h", 0.073, 0.3186, 0.1972]], "relaxed_in": "r²SCAN", "starting_structure": "a measured one from the Crystallography Open Database"}, "values": {"filled_shells": {"Rb 4p": {"electrons_per_atom": 6.0, "centre_eV": -8.15, "lower_mark_eV": -8.3, "upper_mark_eV": -8.0}, "Mo 4d": {"electrons_per_atom": 3.4, "centre_eV": -3.77, "lower_mark_eV": -5.7, "upper_mark_eV": -2.3}, "As 4s": {"electrons_per_atom": 0.5, "centre_eV": -8.41, "lower_mark_eV": -8.7, "upper_mark_eV": -6.2}, "As 4p": {"electrons_per_atom": 1.2, "centre_eV": -4.54, "lower_mark_eV": -5.7, "upper_mark_eV": -1.9}, "O 2p": {"electrons_per_atom": 4.8, "centre_eV": -2.12, "lower_mark_eV": -5.4, "upper_mark_eV": -0.4}}, "shares_within_0.3_eV_of_the_valence_band_top_percent": {"O 2p": 98, "the rest": 1}, "shares_within_0.3_eV_of_the_conduction_band_bottom_percent": {"Mo 4d": 56, "O 2p": 28, "As 4s": 6, "As 4p": 1, "the rest": 8}, "shares_of_the_highest_filled_state_percent": {"O 2p": 99, "the rest": 1}, "shares_of_the_lowest_empty_state_percent": {"Mo 4d": 55, "O 2p": 28, "As 4s": 9, "As 4p": 1, "the rest": 8}}, "ground_state": {"method": "r²SCAN", "program": "our DFT code", "energy_above_hull_meV_per_atom": 0, "magnetic_order": "none"}, "notes_on_the_results": {"notes": ["The highest energy at which Rb 4p holds most of the states is −7.97 eV, with no empty range between that and the next filled states."]}, "run_times": {"this_property": ["Our DFT code, r²SCAN single point with density of states (36 atoms, 4×4×4 k-mesh, 8×8×8 k-mesh for the density of states): 89 s on 16 vCPUs (AMD EPYC)."]}}